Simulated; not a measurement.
{"formula": "Ag2ZnSiS4", "space_group": "Pmn2_1", "property": "point defect", "of": {"defect": "S vacancy", "site": ["S", "2a", 0, 0.3909, 0.8452]}, "method": {"name": "DD-RSH-CAM supercell at one k-point, with the atoms held where r²SCAN left them after a search in PBEsol, and corrected for its size", "program": "VASP 6.6.1, with our DFT code for the band gap and the permittivities, and pydefect 0.10.1 for the correction", "known_error": "Seven anion vacancies' levels were 0.2 eV from measured ones on average."}, "notes": ["Only the nearest neighbours are listed, so longer bonds may be left out.", "The remaining notes are on the crystal's structure and ground state.", "r²SCAN puts Cu's and Ag's filled d levels too high, so such a compound's gap is typically 0.6 to 1.1 eV too narrow, and can close."], "caution": "Some of these results are doubtful; see the notes after them.", "values": {"host_band_gap_eV": 3.06, "stable_charges": [2, 0, -1, -2], "transition_levels": [{"charges": "+2/0", "above_valence_band_eV": 0.81, "below_conduction_band_eV": 2.25}, {"charges": "0/-1", "above_valence_band_eV": 2.64, "below_conduction_band_eV": 0.42}, {"charges": "-1/-2", "above_valence_band_eV": 2.78, "below_conduction_band_eV": 0.28}]}, "structure": {"cell": {"a": 7.321, "b": 7.045, "c": 6.444}, "sites": [["Ag", "4b", 0.2395, 0.1662, 0], ["Zn", "2a", 0, 0.3614, 0.4809], ["Si", "2a", 0, 0.6637, 0.9849], ["S", "2a", 0, 0.3909, 0.8452], ["S", "2a", 0, 0.6522, 0.3152], ["S", "4b", 0.2387, 0.8196, 0.8904]], "relaxed_in": "r²SCAN", "starting_structure": "a calculated one from the Open Quantum Materials Database"}, "ground_state": {"method": "r²SCAN", "program": "our DFT code", "energy_above_hull_meV_per_atom": 14, "magnetic_order": "none"}, "notes_on_the_results": {"notes": ["Charges from +2 to −2 were calculated, in a supercell of 48 atoms whose images lie 9.5 Å apart. There, at one mean-value k-point, away from Γ, VASP relaxed 15 defect structures with PBEsol, and then, with r²SCAN, the best at each charge that the defect held. A relaxation stops, often at its first step in the second functional, once it is predicted to gain under 4 meV more in the first or 8 meV in the second, and that gain is counted. One that runs out of steps may have up to 50 meV left. The size correction (after Kumagai and Oba) uses a static permittivity of 7.9 to 8.8 by axis. Of three sites it is on the one that is lowest at a charge of +2, by 0.10 and 0.10 eV in PBEsol. Its other charges were started only there, and on another site its levels may differ.", "VASP then ran DD-RSH-CAM on five of the defect's structures and on the perfect cell, with the atoms held. Those are the states that were stable in r²SCAN or might become so, and the hybrid hasn't tested any other charge. The valence-band top is the perfect cell's highest level, moved by r²SCAN's step from its k-point to the true top, and the gap of 3.1 eV is DD-RSH-CAM's by our DFT code. DD-RSH-CAM's share of exact exchange falls from 100% at short range to 17% at long range, which is the inverse of the crystal's electronic permittivity, and is half way between at 0.4 Å.", "As the Fermi level rises through the gap, the defect's charge goes from +2 to 0, then −1, then −2. (+2/0) lies 0.81 eV above the valence-band top and 2.25 eV below the conduction-band bottom. It takes more than one electron at once (negative U), and there the charge +1 lies 0.65 eV higher. (0/−1) lies 2.64 eV above the valence-band top and 0.42 eV below the conduction-band bottom. (−1/−2) lies 2.78 eV above the valence-band top and 0.28 eV below the conduction-band bottom.", "Counting from the valence-band top, the study from r²SCAN's energies, in HSE06's gap of 2.5 eV, has (+2/0) at 0.41 eV; (0/−1) at 2.14 eV; (−1/−2) at 2.29 eV. That puts (+2/0) 2.13 eV, (0/−1) 0.40 eV and (−1/−2) 0.24 eV below HSE06's conduction-band bottom.", "At a charge of +2, its nearest Si (at first 2.12 Å away) moves about 0.75 Å outwards, its nearest Zn (at first 2.36 Å away) moves about 0.75 Å outwards, and its 2 nearest Ag (at first 2.56 Å away) move about 0.65 Å outwards. At a charge of 0, one Ag atom nearby moves 1.1 Å towards the site, and then has 2 S at 2.51 to 2.73 Å, 1 Si at 2.58 Å and 1 Ag at 2.67 Å, while one other Ag atom moves 1.1 Å towards the site. At a charge of −1, with one unpaired electron and 64% of the atoms' spin on one Zn, one Si and two Ag, one Ag atom nearby moves 1.6 Å towards the site, and then has 1 Si at 2.46 Å, 1 S at 2.51 Å, 1 Zn at 2.63 Å and 1 Ag at 2.66 Å. At a charge of −2, one Ag atom nearby moves 1.5 Å towards the site, and then has 1 Si at 2.44 Å, 1 Zn at 2.53 Å, 1 S at 2.57 Å and 1 Ag at 2.70 Å.", "That near the conduction-band bottom, and at so high a charge, (−1/−2) may not lie in the gap at all, given the error of the correction for the cell's size.", "The charge −1 is stable by only 0.07 eV, which is within this method's error, so it may not be stable at all.", "The remaining notes are on the crystal's structure and ground state.", "The crystal lies 14 meV per atom above another structure of this formula, one from the Materials Project in space group Pc."]}, "run_times": {"this_property": ["Our DFT code, r²SCAN DFPT permittivity and Born charges with their ground state (16 atoms, 48 k-points, 150-point k-mesh for the density and further k-points of its own for the field's response): 85 s on 16 vCPUs (AMD EPYC).", "Our DFT code, RPA@r²SCAN dielectric matrix at one q-point with its ground state (16 atoms, 2 k-points, 1,386 empty bands, 150 eV screening cutoff): 43 s on 16 vCPUs (AMD EPYC).", "Our DFT code, DD-RSH-CAM single point (16 atoms, 36 k-points): 2.0 min on 16 vCPUs (Intel Xeon).", "Our DFT code, r²SCAN single point (16 atoms, 36 k-points): 12 s on 4 vCPUs (AMD EPYC).", "Our DFT code, HSE06 single point (16 atoms, 36 k-points): 84 s on 16 vCPUs (AMD EPYC).", "Our DFT code, r²SCAN single point with band energies (16 atoms, 54 k-points, bands at 4 k-points): 16 s on 4 vCPUs (AMD EPYC).", "Our DFT code, r²SCAN DFPT Γ-point phonons, permittivity and Born charges with their ground state (16 atoms, 48 k-points, 150-point k-mesh for the density and further k-points of its own for the field's response): 2.2 min on 16 vCPUs (AMD EPYC).", "pydefect, finite-size charge corrections, 20 runs: 2 to 3 s each on 4 vCPUs, summing to 41 s.", "Its runs, timed or not, include those on the perfect crystal, and the semilocal search for the defect's structures."]}}